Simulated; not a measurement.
{"material": "AgMg(110) on Ni₂Si(101) (Co₂Si structure)", "family": "metal films on silicides and a germanide", "design": {"metal": "AgMg(110)", "substrate": "Ni2Si(101)"}, "interface": "AgMg(110) on Ni₂Si(101) (Co₂Si structure)", "metal_structure": "caesium chloride", "model": "A clean film on a clean face, at 0 K. It is strained to a common cell with at least six of its atoms to a layer, and never to a smaller one or a multiple of that, even where the two lattices match, so it usually meets the face at many different sites. The work of adhesion is the work to part them, or twice the metal's surface energy if that is less. The contact angle follows from it by the Young–Dupré equation.", "method": "r²SCAN+rVV10 with PAW at 450 eV, in the DFT code. The learned potential PET-MAD searched for the face's reconstruction and the film's placing, and DFT relaxed the lowest that it found, with the ceramic's lower half held and the film's outer layers rigid. There is no dipole correction. Each material's crystal and surface energy, and an insulator's band edges, were calculated once beforehand, and aren't among this design's timed runs.", "check_against_measurements": {"summary": "No measurement of wetting was found for these crystals, so the values are unchecked. On insulating oxides and halides, the same method's changes were 0.73 J/m² off, against 0.84 for predicting none.", "properties": {}}, "warnings": ["The film is perfectly ordered, and none of its elements is let gather at a face. Its contact angle is only formal."], "work_of_adhesion_J_per_m2": 2.18, "work_to_part_J_per_m2": 2.51, "work_to_part_before_sides_relax_J_per_m2": 2.76, "work_to_part_by_PET_MAD_J_per_m2": 2.22, "given_back_as_sides_relax_J_per_m2": {"film": 0.12, "ceramic": 0.12}, "contact_angle_degrees": 0, "metal_surface_energy_J_per_m2": 1.09, "ceramic_surface_energy_mean_of_both_faces_J_per_m2": 2.36, "first_layer_above_highest_ceramic_atom_angstrom": 1.88, "first_layer_to_nearest_ceramic_atom": {"Ag–Si": {"least_angstrom": 2.43, "mean_angstrom": 2.91, "film_atoms": 6, "film_atoms_near_the_least": 2, "near_means_within_angstrom": 0.35}, "Ag–Ni": {"least_angstrom": 2.57, "mean_angstrom": 2.7, "film_atoms": 6, "film_atoms_near_the_least": 5, "near_means_within_angstrom": 0.35}, "Mg–Si": {"least_angstrom": 2.66, "mean_angstrom": 2.79, "film_atoms": 6, "film_atoms_near_the_least": 5, "near_means_within_angstrom": 0.35}, "Mg–Ni": {"least_angstrom": 2.52, "mean_angstrom": 2.66, "film_atoms": 6, "film_atoms_near_the_least": 6, "near_means_within_angstrom": 0.35}}, "in_the_top_angstrom_of_a_cell_of_the_bare_face": "2 Si and 3 Ni", "area_angstrom2": 94.7, "film_principal_strains": [0.0363, -0.0036], "angle_as_laid_between_film_shortest_in_plane_bond_and_face_shortest_repeat_degrees": 30.1, "k_mesh": [3, 3, 1], "crystals": ["Ni₂Si is indexed in Pnma, with a = 4.908 Å, b = 3.693 Å, c = 6.997 Å, as DFT relaxed it. It started from the Crystallography Open Database's entry 2310985, which PET-MAD relaxed first.", "AgMg is indexed in Pm-3m, with a = 3.288 Å, as DFT relaxed it. It started from the Crystallography Open Database's entry 1509456, which PET-MAD relaxed first."], "structure_relaxed_by_PET_MAD": {"cell_angstrom": [[-8.547, 3.693, 0.0], [0.0, -11.08, 0.0], [0.0, 0.0, 30.972]], "elements": ["Si", "Si", "Si", "Ni", "Ni", "Ni", "Ni", "Ni", "Ni", "Ni", "Ni", "Ni", "Si", "Si", "Si", "Ni", "Ni", "Ni", "Ni", "Ni", "Ni", "Si", "Si", "Si", "Ni", "Ni", "Ni", "Ni", "Ni", "Ni", "Ni", "Ni", "Ni", "Si", "Si", "Si", "Si", "Si", "Si", "Ni", "Ni", "Ni", "Ni", "Ni", "Ni", "Ni", "Ni", "Ni", "Si", "Si", "Si", "Ni", "Ni", "Ni", "Ni", "Ni", "Ni", "Si", "Si", "Si", "Ni", "Ni", "Ni", "Ni", "Ni", "Ni", "Ni", "Ni", "Ni", "Si", "Si", "Si", "Si", "Si", "Si", "Ni", "Ni", "Ni", "Ni", "Ni", "Ni", "Ni", "Ni", "Ni", "Si", "Si", "Si", "Ni", "Ni", "Ni", "Ni", "Ni", "Ni", "Si", "Si", "Si", "Ni", "Ni", "Ni", "Ni", "Ni", "Ni", "Ni", "Ni", "Ni", "Si", "Si", "Si", "Mg", "Mg", "Mg", "Mg", "Mg", "Mg", "Ag", "Ag", "Ag", "Ag", "Ag", "Ag", "Mg", "Mg", "Mg", "Mg", "Mg", "Mg", "Ag", "Ag", "Ag", "Ag", "Ag", "Ag", "Mg", "Mg", "Mg", "Mg", "Mg", "Mg", "Ag", "Ag", "Ag", "Ag", "Ag", "Ag", "Mg", "Mg", "Mg", "Mg", "Mg", "Mg", "Ag", "Ag", "Ag", "Ag", "Ag", "Ag"], "positions_angstrom": [[-4.565, -6.465, 5.5], [-4.565, -2.772, 5.5], [-4.565, 0.921, 5.5], [-2.954, -4.619, 5.728], [-2.954, -0.926, 5.728], [-2.954, -8.312, 5.728], [-6.806, -6.465, 6.047], [-6.806, -2.772, 6.047], [-6.806, 0.922, 6.047], [-0.358, -4.619, 5.968], [-0.358, -0.926, 5.968], [-0.358, -8.312, 5.968], [-1.615, -6.465, 5.98], [-1.615, -2.772, 5.98], [-1.615, -10.159, 5.98], [-5.164, -4.618, 6.659], [-5.164, -0.925, 6.659], [-5.164, -8.312, 6.659], [-3.466, -6.464, 7.516], [-3.466, -2.771, 7.516], [-3.466, 0.922, 7.516], [-7.253, -4.617, 7.457], [-7.253, -0.924, 7.457], [-7.253, 2.769, 7.457], [-0.068, -10.157, 7.761], [-0.068, -6.464, 7.761], [-0.068, -2.771, 7.761], [-1.872, -4.617, 7.993], [-1.872, -0.924, 7.993], [-1.872, -8.31, 7.993], [-5.942, -6.464, 8.396], [-5.942, -2.771, 8.396], [-5.942, 0.923, 8.396], [-4.159, -4.617, 8.668], [-4.159, -0.924, 8.668], [-4.159, -8.31, 8.668], [-1.65, -6.463, 9.381], [-1.65, -2.77, 9.381], [-1.65, -10.157, 9.381], [-8.43, -4.617, 9.55], [-8.43, -0.924, 9.55], [-8.43, 2.77, 9.55], [-3.958, -6.463, 10.061], [-3.958, -2.77, 10.061], [-3.958, 0.923, 10.061], [-5.89, -4.617, 10.109], [-5.89, -0.924, 10.109], [-5.89, -8.31, 10.109], [-7.248, -6.463, 10.306], [-7.248, -2.77, 10.306], [-7.248, 0.923, 10.306], [-2.325, -4.616, 10.574], [-2.325, -0.923, 10.574], [-2.325, -8.31, 10.574], [-0.712, -6.464, 11.465], [-0.703, -2.774, 11.468], [-0.699, -10.15, 11.463], [-4.301, -4.622, 11.778], [-4.286, -0.931, 11.794], [-4.292, -8.298, 11.763], [-5.661, -6.455, 11.959], [-5.662, -2.778, 11.96], [-5.643, 0.923, 11.962], [-7.585, -4.606, 11.976], [-7.599, -0.943, 11.963], [-7.579, 2.777, 11.963], [-3.095, -6.455, 12.467], [-3.083, -2.805, 12.431], [-3.067, 0.945, 12.414], [-1.37, -4.628, 12.699], [-1.346, -0.924, 12.681], [-1.335, -8.294, 12.695], [-7.478, -6.438, 13.342], [-7.479, -2.785, 13.37], [-7.487, 0.913, 13.307], [-5.671, -4.606, 13.719], [-5.717, -0.948, 13.687], [-5.635, -8.29, 13.69], [-1.246, -6.455, 14.124], [-1.231, -2.768, 14.087], [-1.219, -10.162, 14.074], [-3.069, -4.594, 14.275], [-3.162, -0.948, 14.116], [-3.01, -8.31, 14.252], [-4.32, -6.46, 14.584], [-4.422, -2.786, 14.59], [-4.375, 0.92, 14.457], [-8.15, -4.618, 14.58], [-8.141, -0.919, 14.514], [-8.055, 2.773, 14.49], [-6.403, -6.431, 15.358], [-6.496, -2.77, 15.439], [-6.439, 0.91, 15.346], [-1.441, -4.534, 15.93], [-1.484, -0.914, 15.621], [-1.512, -8.348, 16.048], [-2.758, -6.41, 16.228], [-2.795, -2.692, 16.189], [-2.79, 0.838, 16.114], [-4.789, -4.603, 16.179], [-4.83, -0.911, 16.05], [-4.691, -8.402, 16.053], [-0.184, -6.45, 16.405], [-0.15, -2.607, 16.367], [-0.133, -10.247, 16.37], [-7.098, -4.643, 16.63], [-7.166, -0.868, 16.566], [-6.935, 2.795, 16.495], [-8.75, -5.449, 18.682], [-13.202, -3.368, 18.194], [-10.386, -8.438, 18.258], [-14.158, -6.575, 18.072], [-11.566, -11.695, 18.29], [-7.398, -13.58, 18.657], [-11.607, -5.693, 18.552], [-7.618, -8.028, 18.817], [-13.073, -9.356, 18.441], [-8.624, -11.032, 18.731], [-14.352, -12.081, 18.822], [-10.226, -14.126, 18.667], [-10.915, -4.524, 20.932], [-6.623, -6.397, 20.894], [-12.318, -7.584, 20.729], [-8.064, -9.509, 20.983], [-13.687, -10.605, 20.944], [-9.488, -12.543, 20.899], [-9.533, -7.066, 20.825], [-13.788, -5.166, 20.642], [-10.859, -10.045, 20.684], [-6.543, -11.838, 20.717], [-12.343, -13.149, 20.733], [-8.041, -15.011, 20.926], [-8.759, -5.456, 23.148], [-13.032, -3.609, 23.148], [-10.184, -8.533, 23.148], [-14.457, -6.687, 23.148], [-11.608, -11.611, 23.148], [-7.335, -13.458, 23.148], [-11.608, -6.071, 23.148], [-7.335, -7.918, 23.148], [-13.032, -9.149, 23.148], [-8.759, -10.996, 23.148], [-14.457, -12.226, 23.148], [-10.184, -14.073, 23.148], [-10.896, -4.532, 25.472], [-6.623, -6.379, 25.472], [-12.32, -7.61, 25.472], [-8.047, -9.457, 25.472], [-13.745, -10.688, 25.472], [-9.471, -12.534, 25.472], [-9.471, -6.994, 25.472], [-13.745, -5.148, 25.472], [-10.896, -10.072, 25.472], [-6.622, -11.919, 25.472], [-12.32, -13.15, 25.472], [-8.047, -14.996, 25.472]]}, "structure_relaxed_by_DFT": {"cell_angstrom": [[-8.547, 3.693, 0.0], [0.0, -11.08, 0.0], [0.0, 0.0, 30.972]], "elements": ["Si", "Si", "Si", "Ni", "Ni", "Ni", "Ni", "Ni", "Ni", "Ni", "Ni", "Ni", "Si", "Si", "Si", "Ni", "Ni", "Ni", "Ni", "Ni", "Ni", "Si", "Si", "Si", "Ni", "Ni", "Ni", "Ni", "Ni", "Ni", "Ni", "Ni", "Ni", "Si", "Si", "Si", "Si", "Si", "Si", "Ni", "Ni", "Ni", "Ni", "Ni", "Ni", "Ni", "Ni", "Ni", "Si", "Si", "Si", "Ni", "Ni", "Ni", "Ni", "Ni", "Ni", "Si", "Si", "Si", "Ni", "Ni", "Ni", "Ni", "Ni", "Ni", "Ni", "Ni", "Ni", "Si", "Si", "Si", "Si", "Si", "Si", "Ni", "Ni", "Ni", "Ni", "Ni", "Ni", "Ni", "Ni", "Ni", "Si", "Si", "Si", "Ni", "Ni", "Ni", "Ni", "Ni", "Ni", "Si", "Si", "Si", "Ni", "Ni", "Ni", "Ni", "Ni", "Ni", "Ni", "Ni", "Ni", "Si", "Si", "Si", "Mg", "Mg", "Mg", "Mg", "Mg", "Mg", "Ag", "Ag", "Ag", "Ag", "Ag", "Ag", "Mg", "Mg", "Mg", "Mg", "Mg", "Mg", "Ag", "Ag", "Ag", "Ag", "Ag", "Ag", "Mg", "Mg", "Mg", "Mg", "Mg", "Mg", "Ag", "Ag", "Ag", "Ag", "Ag", "Ag", "Mg", "Mg", "Mg", "Mg", "Mg", "Mg", "Ag", "Ag", "Ag", "Ag", "Ag", "Ag"], "positions_angstrom": [[-4.565, -6.465, 5.5], [-4.565, -2.772, 5.5], [-4.565, 0.921, 5.5], [-2.954, -4.619, 5.728], [-2.954, -0.926, 5.728], [-2.954, -8.312, 5.728], [-6.806, -6.465, 6.047], [-6.806, -2.772, 6.047], [-6.806, 0.922, 6.047], [-0.358, -4.619, 5.968], [-0.358, -0.926, 5.968], [-0.358, -8.312, 5.968], [-1.615, -6.465, 5.98], [-1.615, -2.772, 5.98], [-1.615, -10.159, 5.98], [-5.164, -4.618, 6.659], [-5.164, -0.925, 6.659], [-5.164, -8.312, 6.659], [-3.466, -6.464, 7.516], [-3.466, -2.771, 7.516], [-3.466, 0.922, 7.516], [-7.253, -4.617, 7.457], [-7.253, -0.924, 7.457], [-7.253, 2.769, 7.457], [-0.068, -10.157, 7.761], [-0.068, -6.464, 7.761], [-0.068, -2.771, 7.761], [-1.872, -4.617, 7.993], [-1.872, -0.924, 7.993], [-1.872, -8.31, 7.993], [-5.942, -6.464, 8.396], [-5.942, -2.771, 8.396], [-5.942, 0.923, 8.396], [-4.159, -4.617, 8.668], [-4.159, -0.924, 8.668], [-4.159, -8.31, 8.668], [-1.65, -6.463, 9.381], [-1.65, -2.77, 9.381], [-1.65, -10.157, 9.381], [-8.43, -4.617, 9.55], [-8.43, -0.924, 9.55], [-8.43, 2.77, 9.55], [-3.958, -6.463, 10.061], [-3.958, -2.77, 10.061], [-3.958, 0.923, 10.061], [-5.89, -4.617, 10.109], [-5.89, -0.924, 10.109], [-5.89, -8.31, 10.109], [-7.248, -6.463, 10.306], [-7.248, -2.77, 10.306], [-7.248, 0.923, 10.306], [-2.325, -4.616, 10.574], [-2.325, -0.923, 10.574], [-2.325, -8.31, 10.574], [-0.72, -6.467, 11.455], [-0.71, -2.782, 11.461], [-0.702, -10.152, 11.449], [-4.304, -4.627, 11.732], [-4.289, -0.936, 11.754], [-4.297, -8.304, 11.713], [-5.661, -6.457, 11.93], [-5.665, -2.782, 11.936], [-5.646, 0.914, 11.943], [-7.604, -4.609, 11.992], [-7.616, -0.951, 11.972], [-7.59, 2.775, 11.97], [-3.134, -6.464, 12.502], [-3.12, -2.812, 12.466], [-3.096, 0.943, 12.44], [-1.392, -4.635, 12.672], [-1.36, -0.929, 12.643], [-1.363, -8.302, 12.659], [-7.396, -6.447, 13.358], [-7.412, -2.786, 13.385], [-7.44, 0.906, 13.307], [-5.609, -4.616, 13.691], [-5.671, -0.963, 13.654], [-5.569, -8.292, 13.655], [-1.181, -6.466, 14.077], [-1.176, -2.767, 14.043], [-1.145, -10.176, 14.024], [-3.028, -4.608, 14.274], [-3.114, -0.949, 14.116], [-2.967, -8.326, 14.254], [-4.286, -6.476, 14.612], [-4.378, -2.786, 14.608], [-4.346, 0.906, 14.496], [-8.106, -4.627, 14.545], [-8.114, -0.925, 14.497], [-8.012, 2.766, 14.469], [-6.363, -6.444, 15.364], [-6.454, -2.782, 15.428], [-6.425, 0.897, 15.318], [-1.415, -4.563, 15.901], [-1.428, -0.928, 15.604], [-1.446, -8.358, 15.978], [-2.718, -6.437, 16.211], [-2.738, -2.708, 16.166], [-2.717, 0.833, 16.082], [-4.75, -4.616, 16.148], [-4.792, -0.896, 16.025], [-4.677, -8.427, 16.037], [-0.154, -6.466, 16.383], [-0.122, -2.647, 16.328], [-0.094, -10.251, 16.344], [-7.066, -4.651, 16.592], [-7.112, -0.89, 16.532], [-6.908, 2.775, 16.466], [-8.777, -5.418, 18.632], [-13.18, -3.353, 18.148], [-10.362, -8.428, 18.236], [-14.211, -6.579, 18.093], [-11.544, -11.688, 18.254], [-7.384, -13.582, 18.63], [-11.642, -5.692, 18.471], [-7.608, -7.983, 18.77], [-13.039, -9.333, 18.4], [-8.642, -11.028, 18.693], [-14.332, -12.088, 18.761], [-10.21, -14.101, 18.632], [-10.922, -4.522, 20.871], [-6.611, -6.384, 20.851], [-12.319, -7.572, 20.689], [-8.057, -9.506, 20.92], [-13.689, -10.605, 20.896], [-9.494, -12.537, 20.861], [-9.507, -7.068, 20.789], [-13.784, -5.15, 20.581], [-10.878, -10.039, 20.626], [-6.547, -11.833, 20.668], [-12.34, -13.146, 20.661], [-8.044, -15.008, 20.886], [-8.759, -5.452, 23.101], [-13.033, -3.605, 23.101], [-10.184, -8.53, 23.101], [-14.457, -6.683, 23.101], [-11.608, -11.607, 23.101], [-7.335, -13.454, 23.101], [-11.608, -6.068, 23.101], [-7.335, -7.914, 23.101], [-13.033, -9.145, 23.101], [-8.759, -10.992, 23.101], [-14.457, -12.223, 23.101], [-10.184, -14.07, 23.101], [-10.896, -4.529, 25.426], [-6.623, -6.375, 25.426], [-12.32, -7.606, 25.426], [-8.047, -9.453, 25.426], [-13.745, -10.684, 25.426], [-9.472, -12.531, 25.426], [-9.472, -6.991, 25.426], [-13.745, -5.144, 25.426], [-10.896, -10.068, 25.426], [-6.623, -11.915, 25.426], [-12.32, -13.146, 25.426], [-8.047, -14.993, 25.426]]}, "work_of_adhesion_is_capped": "The calculated work to part is larger than the metal's own work of cohesion, so the work of adhesion is the latter. The work to part is the interface's, and a margin of under about 0.1 J/m² doesn't settle which would break first.", "run_times": ["search of a film's placings with PET-MAD (156 atoms): 118 s on 16 vCPUs (AMD EPYC).", "r²SCAN+rVV10 relaxation of a slab, 5 runs (48 to 156 atoms): 45 to 598 s each on 16 vCPUs (AMD EPYC, Intel Xeon)."]}